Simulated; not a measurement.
{"formula": "Fe2TcBr8", "space_group": "C2/m", "property": "magnetic ground state among collinear orders", "method": {"name": "r²SCAN+U+rVV10 (U = 2.5 eV on Fe)", "program": "dft", "known_error": "On oxides and halides with a U in our tests, it told rightly whether a magnet has a net moment or is an antiferromagnet in 158 of 184, missed measured ordered moments by 0.3 μB on average, and gave an order to 10 of 11 that really have none. Its competing phases and elements may have used any of our builds. Put on one zero, their energies agreed within 0.13 meV per atom in nine of ten, but about one magnetic run in fifty ended in another state."}, "notes": ["The moments are spins alone, and a site's is that within a sphere whose radius is about 0.4 of its atom's shortest bond. That holds only a third to three quarters of a 4d or 5d ion's spin.", "A label such as Br2 counts that element's sites, in the structure's order."], "caution": "Some of these results are doubtful; see the notes after them.", "values": {"magnetic_order": "antiferromagnetic", "kind_of_order_is_decided_in_this_method": true, "net_moment_μB_per_formula_unit": 0.0, "site_moments_μB": {"Fe": [3.51, -3.51], "Tc": [2.15, -2.15], "Br2": [0.06, -0.06], "Br3": [0.06, -0.06]}, "list_of_orders": [{"order": "the ground state's order (spins opposed in none of the Fe–Tc pairs at 3.47 Å, all at 4.36 Å and none of the Fe–Fe pairs at 4.50 Å)", "energy_meV_per_magnetic_atom": -21}, {"order": "spins opposed in none of the Fe–Tc pairs at 3.47 Å, all at 4.36 Å and half of the Fe–Fe pairs at 4.50 Å", "energy_meV_per_magnetic_atom": -19.4}, {"order": "spins opposed in none of the Fe–Tc pairs at 3.47 Å, all at 4.36 Å and all of the Fe–Fe pairs at 4.50 Å", "energy_meV_per_magnetic_atom": -17.0}, {"order": "spins opposed in all of the Fe–Tc pairs at 3.47 Å, all at 4.36 Å and half of the Fe–Fe pairs at 4.50 Å", "energy_meV_per_magnetic_atom": -10.0}, {"order": "Fe opposed to Tc (spins opposed in all of the Fe–Tc pairs at 3.47 Å, all at 4.36 Å and none of the Fe–Fe pairs at 4.50 Å)", "energy_meV_per_magnetic_atom": -9.8}, {"order": "parallel spins", "energy_meV_per_magnetic_atom": 0}]}, "structure": {"cell": {"a": 13.624, "b": 7.518, "c": 6.32, "beta": 89.4}, "sites": [["Fe", "4i", 0.1663, 0, 0.5832], ["Tc", "2a", 0, 0, 0], ["Br", "4i", 0.1628, 0, 0.1904], ["Br", "4i", 0.3312, 0, 0.6802], ["Br", "8j", 0.0665, 0.2405, 0.7587]], "relaxed_in": "r²SCAN+U+rVV10 (U = 2.5 eV on Fe)", "starting_structure": "a calculated one from the Alexandria database"}, "ground_state": {"method": "r²SCAN+U+rVV10", "program": "dft", "energy_above_hull_meV_per_atom": 92}, "notes_on_the_results": {"notes": ["By their coarse meshes of k-points, the list's energies can be several meV off.", "The crystal's relaxation moved far from the starting structure.", "Spins are parallel out to 3.46 Å, and opposed in all of the Fe–Tc pairs at 4.35 Å and in none of the Fe–Fe pairs at 4.51 Å.", "This is the lowest state found from 19 collinear starts. The list's distances and energies, per Fe or Tc atom, are from rougher runs with fewer k-points, on the structure relaxed from parallel spins. With the two compared states relaxed and with the full k-points, this state lies 22 meV per Fe or Tc atom below parallel spins. The list leaves out further states, from −9.8 up.", "The electrons with a U may settle in several states, and this is the lowest that a search found in this cell.", "The crystal has moments on Tc, which has no U, and in our tests on such compounds the gap in r²SCAN+U+rVV10 was typically a third of HSE06's."]}}